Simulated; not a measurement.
{"step": "CH3CC* → CH2CC* + H*", "face": "Al₃Ta(110)", "about": "Part of a network of reactions for the thermal atomic layer deposition of Al3Ta on itself. The slab was cut from the crystal at rev-vdW-DF2's lattice (a = 3.846, c = 8.550 Å), and is 8.1 Å thick, with its lowest 57% of atoms held and Al outermost. In rev-vdW-DF2 it had the lowest surface energy of 23 endings of 9 low-index faces that aren't polar, each in its smallest cell, at chemical potentials midway between those of the film's equilibria with its two neighbouring solids. In rev-vdW-DF2's tests of this slab with Cl, CO and an adatom, a finer k-mesh than the energies' moved an energy of adsorption by up to 0.01 eV (0.7%), a wider cell (where the site was the same) by 0.01 eV (0.6%), and more held layers by 0.04 eV (2.3%), where the percentages are of those energies' mean size.", "method": "Plane-wave PAW DFT in our DFT code. rev-vdW-DF2 made the structures and vibrations, from starts that learned potentials proposed, and r²SCAN+rVV10, optB88-vdW and RPBE are single points on those structures. optB88-vdW is close kin to rev-vdW-DF2, so their agreement shows little, and RPBE has no dispersion, so it binds large fragments too weakly. A star marks what is adsorbed. Each fragment is alone in its cell on a clean face, where a film that grows is crowded and rough. Energies are electronic, with no zero-point energy unless they say so. The slab is Al66Ta18, with its lowest 48 atoms held, in a cell of 1.40 nm² by 25 Å, with a dipole correction. Its k-mesh is 2×2 shifted for structures and 3×3 for energies, which are extrapolated from a Gaussian smearing of 0.2 eV. Each energy had a search for lower electronic states. rev-vdW-DF2's also tested for a magnet, and the other methods have spin only where it found one. Wavenumbers are with the slab held still, so by the reduced mass the stretch of a bond to one of its atoms is too low, by up to about half where that atom is much the lighter. Reactants and products are each at their lowest found, and apart, from runs that aren't among those timed here. Atoms count as bonded within 1.22 times the sum of their covalent radii plus 0.1 Å, and hollows of different stacking aren't told apart.", "search": "The learned potential PET-MAD began 18 scans and 40 guesses with the bonds half made, and refined the lowest, which it also tried at 24 other places. Another learned potential climbed from 32 copies of the lowest tops. DFT tried 2 of the lowest paths, and a lower one may exist. Moves between sites and conformers are taken to be faster than the step. One calculator jumped between all these structures, which is the likely cause of any warning on its trajectory's energy.", "known_errors": ["Against 15 barriers of small molecules on Ru, Rh, Ir and NiAl, derived from measurements (three are those of functionals that match molecular beams, one of them RPBE), the mean absolute error was 0.41 eV (46% of the mean size) in rev-vdW-DF2, 0.50 (55%) in r²SCAN+rVV10, 0.35 (39%) in optB88-vdW and 0.16 (18%) in RPBE. On average rev-vdW-DF2 put the 7 from the gas 0.56 eV (77%) too low, the 5 splittings on the surface 0.29 eV (31%) too low and the 3 recombinations 0.28 eV (22%) too high. In rev-vdW-DF2, 29 differences between them of over 0.2 eV (0.87 on average) were 58% off, and 86% had the right sign. So rev-vdW-DF2 missed our pass mark (0.2 eV and 25%, with differences under 50% off and 85% right in sign). RPBE met it. Trends between faces are barely tested. No measured case had a halogen, a precursor or a large ligand, or was on Mo or a silicide.", "A random 162 steps were searched again on PET-MAD alone, about three times as hard and from another seed. In rev-vdW-DF2 its top was over 0.1 eV lower (about 14% of a typical barrier) in 24, and that much higher in 11. Only 10 of the lower ones were converged saddles that lead to the products, and those were at most 0.5 eV lower.", "As a test of the program alone, VASP made r²SCAN+rVV10 single points on the same structures for 1099 steps of smaller fragments without spin. Its barriers differed from our DFT code's by a mean 0.004 eV (0.6% of their mean size), and by at most 0.03."], "outcome": "The top is a saddle that was converged on DFT's forces, with a negative curvature along its mode. DFT relaxations from its two sides gave the structures before and after it. Those could stop at 0.05 eV/Å, so either may be a shelf and no true minimum.", "top_above_the_reactants_eV": {"rev-vdW-DF2": 1.35, "r²SCAN+rVV10": 1.47, "optB88-vdW": 1.39, "RPBE": 1.58, "range": "0.23 eV, 16% of their mean size (0.12 eV without RPBE)"}, "reaction_energy_eV": {"rev-vdW-DF2": 0.55, "r²SCAN+rVV10": 0.6, "optB88-vdW": 0.54, "RPBE": 0.75, "range": "0.21 eV, 34% of their mean size (0.06 eV without RPBE)", "signs": "agree"}, "rates": {"about": "By transition-state theory, at kT/h over the highest in free energy of the top and the two sides, with no tunnelling, diffusion or count of equivalent paths. Where two fragments meet, a constant is per site, and is to be multiplied by both coverages. The adsorbate's atoms vibrate harmonically on a rigid slab, with imaginary modes and those under 50 cm⁻¹ raised to that, which understates the entropy of what is loosely bound.", "°C": [200, 300, 400], "forward": {"rev-vdW-DF2_zero_point_change_to_the_top_eV": -0.19, "rev-vdW-DF2_prefactor_over_the_top_at_300_°C_per_s": "1.6e+12", "log10_rate_constant_per_s": {"rev-vdW-DF2": [-0.2, 2.0, 3.6], "r²SCAN+rVV10": [-1.4, 1.0, 2.7], "optB88-vdW": [-0.6, 1.7, 3.3], "RPBE": [-2.6, 0.0, 1.9], "range": [2.4, 2.0, 1.7], "range_without_RPBE": [1.2, 1.0, 0.9]}}, "backward": {"rev-vdW-DF2_zero_point_change_to_the_top_eV": -0.02, "rev-vdW-DF2_prefactor_over_the_top_at_300_°C_per_s": "5.7e+12", "log10_rate_constant_per_s": {"rev-vdW-DF2": [4.4, 5.9, 6.9], "r²SCAN+rVV10": [3.7, 5.3, 6.4], "optB88-vdW": [3.9, 5.5, 6.6], "RPBE": [4.1, 5.7, 6.7], "range": [0.7, 0.6, 0.5], "range_without_RPBE": [0.7, 0.6, 0.5]}}}, "in_rev-vdW-DF2": {"apart": {"CH3CC*": "C to 2 Al and 1 Ta; C to 2 Al", "CH2CC*": "C to 2 Al and 1 Ta; C to 1 Al and 1 Ta; C to 1 Al", "H*": "H to 2 Al"}, "along_the_path": {"before": {"eV_against_the_top_on_the_structures_mesh": -0.95, "parting_C3–H4_Å": 1.11, "bonded": "C to 2 Al and 1 Ta (×2)"}, "top": {"eV_against_the_top_on_the_structures_mesh": 0.0, "parting_C3–H4_Å": 1.68, "bonded": "C to 2 Al and 1 Ta (×2); C to 1 Al; H to 1 Al"}, "after": {"eV_against_the_top_on_the_structures_mesh": -0.73, "parting_C3–H4_Å": 2.81, "bonded": "C to 2 Al and 1 Ta; C to 1 Al and 1 Ta; C to 1 Al; H to 2 Al"}}, "at_the_top": {"bonds_to_the_slab_Å": {"C1–Al(s)": [1.98, 1.99], "C1–Ta(s)": [2.31], "C2–Al(s)": [2.23, 2.44], "C2–Ta(s)": [2.4], "C3–Al(s)": [2.25], "H4–Al(s)": [1.77]}, "own_bonds_Å": {"C1–C2": 1.42, "C2–C3": 1.46, "C3–H5": 1.1, "C3–H6": 1.1}, "bader_charge_e": -3.01, "bader_charges_e": {"C1": -1.58, "C2": -0.77, "C3": -0.25, "H4": -0.48, "H5": 0.03, "H6": 0.06}, "work_function_eV": {"clean": 4.01, "with_it": 4.02}, "d_band_centre_of_the_bonded_atoms_when_clean_eV": 0.47, "largest_move_of_a_slab_atom_Å": 0.2, "wavenumbers_cm-1": "1104i 170 247 304 322 362 477 495 565 826 944 974 1041 1247 1327 1393 2965 3037", "structure_Å": "C1 0.00 0.00 0.84; C2 -0.01 1.40 1.07; C3 0.89 2.10 1.97; H4 2.43 2.42 1.39; H5 0.62 3.10 2.33; H6 1.35 1.50 2.76; Ta(s) 0.04 0.93 -1.28; Al(s) 1.47 -1.17 0.17; Al(s) -1.41 -1.18 0.13; Al(s) -1.37 2.89 0.11; Al(s) 1.50 3.00 0.00"}}, "run_times": ["a search for a fragment's poses with the learned potential PET-MAD (90 atoms): 480 s on 16 vCPUs (Intel Xeon).", "a search for a step's saddles with the learned potential PET-MAD (90 atoms): 633 s on 16 vCPUs (Intel Xeon).", "rev-vdW-DF2 search for a saddle and its ends in our DFT code, with the learned potential PET-MAD choosing the steps (90 atoms): 1,348 s on 16 vCPUs (Intel Xeon).", "rev-vdW-DF2 relaxation of a slab in our DFT code (84 atoms): 35 s on 16 vCPUs (AMD EPYC).", "rev-vdW-DF2 single point on a slab in our DFT code, with a search for lower electronic states, 3 runs (84 to 90 atoms): 18 to 351 s each on 16 vCPUs (AMD EPYC, Intel Xeon).", "r²SCAN+rVV10 single point on a slab in our DFT code, with a search for lower electronic states, 2 runs (84 to 90 atoms): 126 to 157 s each on 16 vCPUs (AMD EPYC).", "optB88-vdW single point on a slab in our DFT code, with a search for lower electronic states, 2 runs (84 to 90 atoms): 29 to 228 s each on 16 vCPUs (AMD EPYC, Intel Xeon).", "RPBE single point on a slab in our DFT code, with a search for lower electronic states, 2 runs (84 to 90 atoms): 28 to 63 s each on 16 vCPUs (AMD EPYC, Intel Xeon).", "searches for saddles and their ends with a learned potential, and not DFT (90 atoms): 6 s on one shared H100.", "rev-vdW-DF2 force constants of an adsorbate by finite differences in our DFT code (90 atoms): 494 s on 16 vCPUs (AMD EPYC)."]}